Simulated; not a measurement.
{"formula": "Na2Ti2Sb2O", "space_group": "I4/mmm", "property": "sound speeds, the Debye temperature, and rough estimates of the thermal conductivity", "method": {"name": "Christoffel's equation for sound, starting from the crystal as relaxed in rev-vdW-DF2", "program": "VASP 6.6.1", "in_general": "The elastic constants, from strained cells in the ground state's own method, give the speeds and the Debye temperature. Cahill's model gives the conductivity of a glass, and Slack's formula a rough one for the crystal, with no scattering calculated and the anharmonicity guessed from Poisson's ratio. In our test on 51 measured crystals, with r²SCAN's elastic constants, Slack's was typically off by a factor of 2.6, either way. The ground state's own program gives the stresses. Our own scripts fit the elastic constants to them, and apply the published formulas."}, "caution": "Some of these results are doubtful; see the notes after them.", "structure": {"cell": {"a": 4.118, "c": 16.678}, "sites": [["Na", "4e", 0, 0, 0.1836], ["Ti", "4c", 0, 0.5, 0], ["Sb", "4e", 0, 0, 0.3785], ["O", "2a", 0, 0, 0]], "relaxed_in": "rev-vdW-DF2", "starting_structure": "a measured one from the Crystallography Open Database"}, "values": {"longitudinal_sound_speed_of_a_polycrystal_in_km/s": null, "shear_sound_speed_of_a_polycrystal_in_km/s": null, "Debye_mean_of_the_sound_speeds_in_km/s": null, "highest_sound_speed_in_any_direction_in_km/s": null, "lowest_sound_speed_in_any_direction_in_km/s": null, "acoustic_impedance_of_a_polycrystal_in_MRayl": null, "Debye_temperature_from_the_elastic_constants_in_K": null, "least_lattice_thermal_conductivity_at_300_K_by_Cahill's_model_in_W/(m_K)": null, "lattice_thermal_conductivity_at_300_K_by_Slack's_formula_in_W/(m_K)": null}, "notes_on_the_results": {"notes": ["Sound, from the elastic constants by VASP's rev-vdW-DF2: there are no speeds to give.", "Elastic constants in GPa (atoms relaxed under strains of about 2%, x along a and y in the plane of a and b): C₁₁ = 86.5, C₁₂ = 101, C₁₃ = 31.4, C₃₃ = 60.9, C₄₄ = 25.1, C₆₆ = 26.6.", "The crystal is mechanically unstable, and has no moduli: a strain in the proportions ε₁ = 1, ε₂ = −1 lowers its energy."]}, "run_times": {"this_calculation": ["The learned potential PET-OMat, finite-difference Hessian to precondition DFT's relaxation, 4 runs (7 atoms): 9 to 10 s each on 4 vCPUs (Intel Xeon), summing to 37 s.", "VASP, rev-vdW-DF2 relaxation in a fixed cell for the elastic constants, 4 runs (7 atoms, 17×17×17 k-mesh): from 34 min (3 steps) to 2.6 h (4 steps) on 16 vCPUs (AMD EPYC), summing to 5.4 h.", "Together these used 87 vCPU-hours."]}}